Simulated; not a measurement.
{"formula": "FrTl2Cl3", "space_group": "I4/mmm", "property": "spin–orbit splittings at the band edges", "method": {"name": "r²SCAN with spin–orbit coupling", "program": "dft", "known_error": "In our tests on 11 semiconductors with no atom heavier than tellurium, r²SCAN's split-off energies were typically 5% under the measured ones (in Carrier and Wei, arXiv:cond-mat/0403409), while its gaps are usually too narrow, and its spin splittings have had only one test against measurement (Sakano et al., arXiv:1205.3005)."}, "notes": ["The bands, and so the gap, were made self-consistent with spin–orbit coupling, with no atom moved.", "The crystal has an inversion, which with time reversal keeps every level twofold, so no band's spins are split.", "Coordinates of k are in the reciprocal axes of the conventional cell.", "The remaining notes are on the crystal's structure and ground state.", "Nearly all the compounds of Fr from which the hull is built are copies of like elements' compounds, so a missing competing phase is likelier than usual.", "Without spin–orbit coupling, the gap in r²SCAN+rVV10 of a halide of Tl or Pb is typically about 10% too narrow.", "With spin–orbit coupling a gap in r²SCAN+rVV10 is usually too narrow, so it needn't be nearer the real one than the gap without."], "structure": {"cell": {"a": 4.709, "c": 19.693}, "sites": [["Fr", "2a", 0, 0, 0], ["Tl", "4e", 0, 0, 0.3314], ["Cl", "2b", 0, 0, 0.5], ["Cl", "4e", 0, 0, 0.1774]], "relaxed_in": "r²SCAN+rVV10", "starting_structure": "a guess, made by putting other elements into another crystal's structure, with its cell estimated from like compounds, by learned potentials and a fit to DFT's volumes"}, "values": {"r²SCAN_gap_without_the_coupling_eV": 3.48, "r²SCAN_gap_with_the_coupling_eV": 3.2, "valence_top_at": "near k = (0.49, 0, 0.01)", "conduction_bottom_at": "near k = (0.49, 0, 0.01)", "valence_spin_splitting_meV": 0, "valence_spin_splitting_coefficient_α_eV_Å": 0, "conduction_spin_splitting_meV": 0, "conduction_spin_splitting_coefficient_α_eV_Å": 0}, "ground_state": {"method": "r²SCAN+rVV10", "program": "dft", "energy_above_hull_meV_per_atom": 72, "magnetic_order": "none"}, "notes_on_the_results": {"notes": ["Without the coupling, neither edge is a threefold level that lies clear of the other bands, so no split-off energy is given."]}, "run_times": {"this_property": ["r²SCAN single point, 2 runs (6 atoms): 8 s (75 k-points) and 12 s (243 k-points) on 4 vCPUs (Intel Xeon).", "r²SCAN single point with band energies, 3 runs (6 atoms, 75 k-points): from 13 s (bands at 19 k-points) to 23 s (bands at 50 k-points) on 4 vCPUs (Intel Xeon), summing to 53 s.", "r²SCAN+SOC single point with band energies (6 atoms, 75 k-points, with a search for the band edges over many further k-points): 42 s on 16 vCPUs (Intel Xeon).", "Together these used 16 vCPU-minutes."]}}